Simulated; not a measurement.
{"formula": "GeSi2As3", "space_group": "C2/m", "property": "relaxed structure and formation energy", "method": {"name": "r²SCAN+rVV10", "program": "dft", "known_error": "On layered crystals in our tests, it missed measured formation enthalpies by 0.08 eV per atom and volumes by 1.9% on average. Its competing phases and elements may have used any of our builds. Put on one zero, their energies agreed within 0.13 meV per atom in nine of ten, but about one magnetic run in fifty ended in another state."}, "notes": ["A learned potential took the relaxation's first steps, and DFT finished it. No distortion of lower symmetry was looked for, except any that an order of spins or orbitals brings, so the crystal may be unstable against one.", "The hull is built from a list of measured and predicted phases of these elements, in the same method. Most of those were relaxed by a learned potential and then loosely by DFT, which in a few left the potential's cell as it was.", "A label such as Si1 counts that element's sites, in the structure's order."], "caution": "Some of these results are doubtful; see the notes after them.", "values": {"formation_energy_eV_per_atom": -0.087, "energy_above_hull_meV_per_atom": 8, "cohesive_energy_eV_per_atom": 3.9, "band_gap_eV": 1.04, "gap_is_direct": false, "least_direct_gap_eV": 1.19, "density_g_per_cm3": 4.22, "volume_Å3_per_atom": 23.16, "magnetic_order": "none", "dimensions_of_bonding": 2, "is_polar": false, "nearest_neighbours_Å": {"Si–Si": 2.34, "Si–As": 2.37, "Ge–Si": 2.39}, "neighbours": {"Ge": "1 Si at 2.39 Å and 3 As (2 at 2.44 and 1 at 2.45 Å) [GeSiAs₃ tetrahedron, angles 99 to 121°]", "Si1": "3 As (1 at 2.37 and 2 at 2.39 Å) and 1 Ge at 2.39 Å [SiAs₃Ge tetrahedron, angles 102 to 123°]", "Si2": "1 Si at 2.34 Å and 3 As (2 at 2.40 and 1 at 2.41 Å) [SiAs₃, with angles of 101 and 115°]", "As1": "2 Si at 2.40 Å and 1 Ge at 2.45 Å", "As2": "1 Si at 2.37 Å and 2 Ge at 2.44 Å", "As3": "3 Si (2 at 2.39 and 1 at 2.41 Å)"}, "shortest_distances_of_other_pairs_Å": {"Ge–Ge": 3.7}, "lowest_mixture_of_other_formulas": [{"formula": "SiAs", "space_group": "Cmc2_1", "share_of_atoms": 0.667, "formation_energy_eV_per_atom": -0.113, "structure_is_by_analogy": true}, {"formula": "GeAs", "space_group": "C2/m", "share_of_atoms": 0.333, "formation_energy_eV_per_atom": -0.056, "structure_is_from": "the Materials Project"}], "energy_above_that_mixture_meV_per_atom": 7}, "structure": {"cell": {"a": 16.259, "b": 3.701, "c": 9.627, "beta": 106.33}, "sites": [["Ge", "4i", 0.2391, 0, 0.296], ["Si", "4i", 0.1294, 0, 0.4166], ["Si", "4i", 0.4334, 0, 0.9124], ["As", "4i", 0.1498, 0, 0.0443], ["As", "4i", 0.1599, 0, 0.6723], ["As", "4i", 0.4617, 0, 0.6795]], "relaxed_in": "r²SCAN+rVV10", "before_relaxation": {"source": "a calculated one from the Open Quantum Materials Database", "space_group": "C2/m", "cell": {"a": 16.619, "b": 3.741, "c": 9.794, "beta": 107.02}, "sites": [["Ge", "4i", 0.2382, 0, 0.2966], ["Si", "4i", 0.1305, 0, 0.4157], ["Si", "4i", 0.4339, 0, 0.9121], ["As", "4i", 0.1483, 0, 0.0446], ["As", "4i", 0.1607, 0, 0.6706], ["As", "4i", 0.4606, 0, 0.6801]]}}, "notes_on_the_results": {"notes": ["Through its 3 As, Ge shares corners with 2 Ge (Ge–As–Ge 99°) and 4 Si. Through its 3 As, each Si shares corners with 2 Ge and 4 Si (Si–As–Si 96 to 102°).", "The strongest bonds, judged by their lengths, form layers, and the shortest contact between those is As–As at 3.63 Å.", "The formation energy is relative to diamond Ge, diamond Si and grey As.", "The crystal lies 8 meV per atom above another structure of this formula, one from OQMD in space group C2/m too but with its atoms arranged differently. That structure has a formation energy of −0.095 eV per atom and 23.1 Å³ per atom, and is listed with 12 atoms in its primitive cell. On its own mesh of k-points, that structure's gap is 1.0 eV in r²SCAN+rVV10.", "No moments survive from a start with parallel spins.", "The band gap is indirect, from a point near k = (1.02, 0.06, −0.12) to a point near k = (0.14, 0.36, −0.51). The least direct gap lies at the zone-boundary point k = (1, 0, −0.5). Here k is in the reciprocal axes of the conventional cell.", "At its size, the gap in r²SCAN+rVV10 is typically 20 to 40% too narrow, by our tests, and can be under half the real one."]}, "run_times": {"relaxation_and_ground_state": ["The learned potential PET-MAD, first guess at the structure, which DFT may not use (12 atoms): 17 s on 4 vCPUs (Intel Xeon).", "r²SCAN+rVV10 single point (12 atoms, 36 k-points, spin-polarised): 17 s on 4 vCPUs (AMD EPYC).", "r²SCAN+rVV10 relaxation, 2 runs (12 atoms): 10 s (144 k-points, 7 steps) and 13 s (36 k-points, 10 steps) on 16 vCPUs (AMD EPYC).", "r²SCAN+rVV10 single point with band energies, 3 runs (12 atoms, 36 k-points): from 8 s (bands at 56 k-points) to 9 s (bands at 60 k-points) on 16 vCPUs (AMD EPYC), summing to 26 s.", "r²SCAN+rVV10 single point with band energies (12 atoms, 36 k-points, bands at 15 k-points): 13 s on 4 vCPUs (AMD EPYC).", "Together these used 16 vCPU-minutes."]}}